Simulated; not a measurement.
{"formula": "HfGeS3", "space_group": "Pnma", "property": "phonon spectrum", "method": {"name": "harmonic phonons by finite displacements in r²SCAN+rVV10", "program": "The DFT code for the forces and phonopy 4.13 for the interpolation, with our own scripts for the force constants and sums", "known_error": "In our tests of r²SCAN on insulators without moments, the highest optical frequency at Γ, without any longitudinal shift, was typically 1.3% from the measured one (91 crystals) and the entropy at 298 K 1.2% (62), with nine in ten within about 6 and 4%, but one soft polar mode was 30% too low."}, "notes": ["The force constants are from frozen waves at 8 distinct wavevectors, on a superlattice that is at least 7 Å across.", "The LO–TO splitting is from Born charges and ε∞ found by perturbation theory with r²SCAN.", "The optical frequencies at Γ are without the shift of the longitudinal modes.", "The sums over the modes are given whether or not the crystal survives to each temperature, and leave out anharmonicity and thermal expansion.", "An instability between the calculated wavevectors could be missed, as could a weak one to a uniform strain.", "The Debye temperature is that of a Debye spectrum with the same mean frequency, and can lie far from the usual one, which rests on the sound waves.", "The dispersion's lines are in the reciprocal axes of the conventional cell, and run from Γ up to the wave that doubles the primitive cell. A point with * is interpolated, which is least sure for the lowest branches, and can make a real mode imaginary. At ζ = 0 the longitudinal modes have their shift for that direction. On a superlattice under 10 Å across, a low mode with * can be off by half or more, as one was in our test of HfVGe.", "Wavevectors q are in the reciprocal axes of the conventional cell.", "The values leave out spin–orbit coupling.", "The remaining notes are on the crystal's structure and ground state.", "The gap in r²SCAN+rVV10 is typically 20 to 30% too narrow, by our tests."], "caution": "Some of these results are doubtful; see the notes after them.", "values": {"has_imaginary_modes": false, "highest_frequency_cm-1": 346, "optical_frequencies_at_gamma_cm-1": [28, 28, 39, 43, 45, 52, 57, 57, 59, 60, 60, 78, 78, 82, 82, 85, 95, 136, 137, 146, 151, 182, 182, 205, 205, 223, 226, 230, 230, 231, 232, 237, 247, 253, 255, 256, 262, 264, 266, 266, 268, 286, 287, 289, 301, 303, 304, 305, 320, 323, 326, 327, 332, 339, 342, 344, 345], "highest_longitudinal_frequency_at_gamma_cm-1": 346, "frequencies_at_zone_boundary_cm-1": {"q = (0, 0, 1/2)": [19, 19, 20, 20, 27, 27, 44, 44, 56, 56, 59, 59, 60, 60, 78, 78, 82, 82, 91, 91, 136, 136, 148, 148, 182, 182, 205, 205, 228, 228, 230, 230, 232, 232, 245, 245, 255, 255, 263, 263, 266, 266, 266, 266, 286, 286, 293, 293, 306, 306, 318, 318, 326, 326, 333, 333, 340, 340, 345, 345], "q = (1/2, 0, 0)": [25, 25, 32, 32, 34, 34, 43, 43, 53, 53, 58, 58, 59, 59, 78, 78, 82, 82, 88, 88, 137, 137, 149, 149, 184, 184, 202, 202, 230, 230, 231, 231, 232, 232, 235, 235, 258, 258, 262, 262, 264, 264, 273, 273, 290, 290, 301, 301, 307, 307, 314, 314, 325, 325, 333, 333, 341, 341, 344, 344], "q = (1/2, 0, 1/2)": [27, 27, 28, 28, 34, 34, 45, 45, 53, 53, 59, 59, 60, 60, 78, 78, 82, 82, 88, 88, 137, 137, 148, 148, 184, 184, 202, 202, 229, 229, 230, 230, 231, 231, 237, 237, 258, 258, 264, 264, 264, 264, 271, 271, 295, 295, 297, 297, 310, 310, 310, 310, 324, 324, 334, 334, 341, 341, 344, 344], "q = (0, 1/2, 0)": [62, 62, 64, 64, 74, 74, 76, 76, 82, 82, 84, 84, 118, 118, 121, 121, 123, 123, 125, 125, 151, 151, 153, 153, 219, 219, 221, 221, 237, 237, 243, 243, 253, 253, 255, 255, 264, 264, 267, 267, 275, 275, 281, 281, 289, 289, 295, 295, 298, 298, 302, 302, 310, 310, 312, 312, 341, 341, 344, 344], "q = (0, 1/2, 1/2)": [62, 62, 64, 64, 74, 74, 75, 75, 83, 83, 84, 84, 118, 118, 121, 121, 123, 123, 125, 125, 151, 151, 153, 153, 219, 219, 221, 221, 237, 237, 243, 243, 251, 251, 257, 257, 265, 265, 265, 265, 277, 277, 281, 281, 289, 289, 292, 292, 300, 300, 302, 302, 310, 310, 312, 312, 341, 341, 344, 344], "q = (1/2, 1/2, 0)": [63, 63, 63, 63, 74, 74, 74, 74, 86, 86, 86, 86, 118, 118, 118, 118, 124, 124, 124, 124, 153, 153, 153, 153, 220, 220, 220, 220, 239, 239, 239, 239, 254, 254, 254, 254, 264, 264, 264, 264, 279, 279, 279, 279, 293, 293, 293, 293, 301, 301, 301, 301, 310, 310, 310, 310, 342, 342, 342, 342], "q = (1/2, 1/2, 1/2)": [63, 63, 63, 63, 74, 74, 74, 74, 86, 86, 86, 86, 118, 118, 118, 118, 124, 124, 124, 124, 153, 153, 153, 153, 220, 220, 220, 220, 239, 239, 239, 239, 255, 255, 255, 255, 264, 264, 264, 264, 280, 280, 280, 280, 292, 292, 292, 292, 301, 301, 301, 301, 310, 310, 310, 310, 342, 342, 342, 342]}, "dispersion_cm-1": {"(ζ, 0, 0)": {"ζ = 0": [0, 0, 0, 28, 28, 39, 43, 45, 52, 57, 58, 59, 60, 60, 78, 78, 82, 82, 85, 95, 136, 137, 146, 151, 182, 182, 205, 205, 226, 228, 230, 231, 231, 232, 237, 247, 253, 255, 256, 264, 265, 266, 268, 285, 287, 289, 301, 302, 303, 304, 320, 320, 323, 326, 327, 335, 339, 342, 345, 346], "ζ = 1/4*": [15, 21, 24, 27, 32, 34, 43, 46, 56, 56, 56, 57, 59, 59, 78, 78, 82, 82, 86, 92, 136, 139, 146, 150, 183, 183, 203, 204, 228, 229, 230, 231, 231, 232, 236, 243, 257, 257, 257, 265, 265, 266, 266, 281, 289, 290, 301, 301, 304, 305, 317, 319, 324, 325, 329, 335, 340, 343, 343, 345], "ζ = 1/2": [25, 25, 32, 32, 34, 34, 43, 43, 53, 53, 58, 58, 59, 59, 78, 78, 82, 82, 88, 88, 137, 137, 149, 149, 184, 184, 202, 202, 230, 230, 231, 231, 232, 232, 235, 235, 258, 258, 262, 262, 264, 264, 273, 273, 290, 290, 301, 301, 307, 307, 314, 314, 325, 325, 333, 333, 341, 341, 344, 344]}, "(0, ζ, 0)": {"ζ = 0": [0, 0, 0, 28, 28, 39, 43, 45, 52, 57, 57, 59, 60, 60, 78, 81, 82, 82, 85, 95, 136, 137, 146, 151, 182, 205, 205, 223, 224, 226, 231, 231, 232, 237, 247, 253, 253, 255, 262, 264, 265, 266, 268, 286, 287, 289, 301, 303, 304, 305, 313, 320, 323, 326, 327, 332, 339, 342, 345, 345], "ζ = 1/4*": [31, 33, 36, 44, 54, 59, 59, 60, 62, 64, 74, 74, 104, 107, 111, 114, 118, 118, 132, 134, 137, 139, 142, 148, 213, 215, 229, 231, 238, 239, 240, 242, 245, 252, 254, 256, 266, 267, 268, 268, 269, 271, 276, 278, 289, 290, 291, 299, 301, 302, 306, 308, 309, 315, 319, 322, 329, 330, 331, 332], "ζ = 1/2": [62, 62, 64, 64, 74, 74, 76, 76, 82, 82, 84, 84, 118, 118, 121, 121, 123, 123, 125, 125, 151, 151, 153, 153, 219, 219, 221, 221, 237, 237, 243, 243, 253, 253, 255, 255, 264, 264, 267, 267, 275, 275, 281, 281, 289, 289, 295, 295, 298, 298, 302, 302, 310, 310, 312, 312, 341, 341, 344, 344]}, "(0, 0, ζ)": {"ζ = 0": [0, 0, 0, 28, 28, 39, 43, 45, 57, 57, 57, 59, 60, 60, 78, 78, 82, 82, 85, 95, 136, 137, 146, 151, 182, 182, 205, 205, 223, 230, 231, 231, 232, 237, 239, 247, 255, 256, 262, 264, 264, 265, 266, 268, 286, 287, 289, 302, 303, 305, 310, 323, 326, 327, 332, 334, 339, 342, 345, 345], "ζ = 1/4*": [10, 11, 14, 26, 26, 36, 43, 44, 56, 57, 58, 60, 60, 60, 78, 78, 82, 82, 87, 94, 136, 137, 147, 150, 182, 182, 205, 205, 224, 230, 230, 231, 232, 233, 242, 247, 255, 255, 263, 264, 265, 266, 266, 267, 285, 286, 290, 298, 305, 306, 313, 322, 326, 326, 332, 334, 339, 341, 345, 345], "ζ = 1/2": [19, 19, 20, 20, 27, 27, 44, 44, 56, 56, 59, 59, 60, 60, 78, 78, 82, 82, 91, 91, 136, 136, 148, 148, 182, 182, 205, 205, 228, 228, 230, 230, 232, 232, 245, 245, 255, 255, 263, 263, 266, 266, 266, 266, 286, 286, 293, 293, 306, 306, 318, 318, 326, 326, 333, 333, 340, 340, 345, 345]}}, "density_of_states": {"bin_width_cm-1": 20, "percent_of_modes": [1, 3, 7, 9, 4, 5, 6, 5, 0, 0, 4, 8, 9, 12, 7, 11, 7, 2]}, "mean_frequency_cm-1": 201, "mean_frequency_by_element_cm-1": {"Hf": 112, "Ge": 129, "S": 255}, "debye_temperature_of_the_mean_frequency_K": 386, "widest_gap_cm-1": 28, "branch_groups": [{"branches": 24, "range_cm-1": [0, 154], "kinetic_energy_percent": {"Hf": 44, "Ge": 39, "S": 17}}, {"branches": 36, "range_cm-1": [182, 346], "kinetic_energy_percent": {"S": 88}}], "zero_point_energy_meV_per_atom": 37.4, "vibrational_free_energy_meV_per_atom": {"50 K": 37, "100 K": 33, "200 K": 15, "298 K": -13, "600 K": -141, "1000 K": -369}, "vibrational_entropy_J_per_K_mol_atoms": {"50 K": 4.4, "100 K": 11.1, "200 K": 23.0, "298 K": 31.7, "600 K": 48.2, "1000 K": 60.8}, "isochoric_heat_capacity_J_per_K_mol_atoms": {"50 K": 6.5, "100 K": 13.3, "200 K": 20.4, "298 K": 22.7, "600 K": 24.4, "1000 K": 24.7}, "isochoric_specific_heat_at_298_K_J_per_g_K": 0.327, "mean_on_site_force_constant_N_per_m": {"Hf": 189, "Ge": 100, "S": 133}, "rms_displacement_along_one_axis_at_298_K_Å": {"Hf": 0.108, "Ge": 0.163, "S": 0.122}, "rms_displacement_along_one_axis_at_0_K_Å": {"Hf": 0.035, "Ge": 0.054, "S": 0.052}, "rms_displacement_by_axis_at_298_K_Å": {"Hf": {"a": 0.125, "b": 0.079, "c": 0.116}, "Ge": {"a": 0.161, "b": 0.133, "c": 0.189}, "S": {"a": 0.149, "b": 0.091, "c": 0.118}}}, "structure": {"cell": {"a": 9.286, "b": 3.609, "c": 13.719}, "sites": [["Hf", "4c", 0.1568, 0.25, 0.05], ["Ge", "4c", 0.0659, 0.25, 0.659], ["S", "4c", 0.0151, 0.25, 0.8905], ["S", "4c", 0.171, 0.25, 0.4938], ["S", "4c", 0.2779, 0.25, 0.2139]], "relaxed_in": "r²SCAN+rVV10", "starting_structure": "a calculated one from the Alexandria database"}, "ground_state": {"method": "r²SCAN+rVV10", "program": "dft", "energy_above_hull_meV_per_atom": 5, "magnetic_order": "none"}, "notes_on_the_results": {"notes": ["The zone's boundary is listed only where a wave doubles the cell. The softest mode there has 54% of its kinetic energy on Hf, 26% on S and 20% on Ge, and moves the atoms mostly along b.", "The displacements are rough, since they rest on long waves that slide layers, chains or molecules past one another."]}, "run_times": {"this_property": ["r²SCAN+rVV10 single point, 83 runs: from 11 s (20 atoms, 64 k-points) to 68 s (40 atoms, 32 k-points) on 16 vCPUs, summing to 48 min.", "r²SCAN DFPT permittivity and Born charges with their ground state (20 atoms, 60 k-points, further k-points of its own for the field's response): 2.4 min on 16 vCPUs (AMD EPYC).", "phonopy, phonon spectrum and thermal properties from given force constants (20 atoms): 5 s on 4 vCPUs (Intel Xeon).", "phonopy, phonon density of states from given force constants (20 atoms): 2 s on 4 vCPUs (Intel Xeon).", "phonopy, phonon dispersion from given force constants (20 atoms): 1 s on 4 vCPUs (Intel Xeon).", "Together these used 13 vCPU-hours."]}}